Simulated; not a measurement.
{"formula": "SnCl2F2", "space_group": "P-1", "property": "refractive index and optical absorption", "method": {"name": "r²SCAN+rVV10 by independent particles, moved to HSE06's gap, without excitons, local fields, phonons or spin–orbit coupling", "program": "dft", "known_error": "In our tests on 54 crystals with direct gaps over 1.2 eV, it missed the refractive index measured below the gap by 3% on average, while Abbe numbers were about a quarter too high, and absorption near the edge was often only half the measured."}, "notes": ["Local fields would lower the index and the absorption most for light polarised perpendicular to its chains.", "The onsets rest on HSE06's gap, which is too narrow in such halides, and leave out excitons, which lower a real edge and so take back part of that error. In our tests on five, that gap lay from 1.5 eV under the measured edge of absorption to 0.3 above it.", "The remaining notes are on the crystal's structure and ground state.", "The gap of a halide in r²SCAN+rVV10 is typically 25 to 35% too narrow, by our tests."], "structure": {"cell": {"a": 5.14, "b": 5.654, "c": 8.382, "alpha": 105.49, "beta": 103.62, "gamma": 99.46}, "sites": [["Sn", "2i", 0.1819, 0.4262, 0.3573], ["Cl", "2i", 0.1317, 0.9439, 0.8158], ["Cl", "2i", 0.3227, 0.6077, 0.1682], ["F", "2i", 0.0837, 0.3566, 0.5748], ["F", "2i", 0.5166, 0.2837, 0.4356]], "relaxed_in": "r²SCAN+rVV10", "starting_structure": "a calculated one from the Alexandria database"}, "values": {"refractive_index_at_long_wavelengths": 1.65, "electronic_permittivity": 2.73, "refractive_index_at_589_nm": 1.68, "refractive_index_at_589_nm_by_polarisation": {"at 33° from a": 1.58, "perpendicular to the ab plane": 1.67, "at 43° from b": 1.78}, "birefringence_at_long_wavelengths": 0.181, "birefringence_at_589_nm": 0.201, "abbe_number": 35, "onset_of_direct_absorption_at_1_per_μm_eV": 4.09, "onset_above_band_gap_eV": 0.08, "onset_of_direct_absorption_at_10_per_μm_eV": 5.5, "direct_absorption_at_589_nm_per_μm": 0, "efficiency_of_an_ideal_solar_cell_0.5_μm_thick_by_direct_absorption_percent": 0.0}, "ground_state": {"method": "r²SCAN+rVV10", "program": "dft", "energy_above_hull_meV_per_atom": 37, "magnetic_order": "none"}, "notes_on_the_results": {"notes": ["Every transition is moved up by 0.93 eV, which makes the least direct gap 4.03 eV, as in HSE06. The band gap in HSE06 is 4.01 eV, and without phonons nothing is absorbed between the two.", "The transition across r²SCAN+rVV10's least direct gap, at Γ, is weak: its Kane energy 2|p|²/m is 0.55 eV, as a mean over polarisations. The first transition at that point whose mean Kane energy is 1 eV or more lies 0.47 eV higher.", "Some polarisation reaches 1 per μm at 4.04 eV, and at 4.50 eV all of them do, a spread of 0.46 eV. The first polarisation lies at 42° from a and the last at 35° from b, 90° apart.", "Up to 11 eV, the mean ε₂, smoothed by 0.1 eV, has peaks of 1.2 at 6.8 eV, 1.5 at 7.5 eV and 2.9 at 10.6 eV.", "The remaining notes are on the crystal's structure and ground state.", "The crystal lies 37 meV per atom above another structure of this formula, one from our own calculations in space group C2/m."]}, "run_times": {"this_property": ["HSE06 single point with band energies (10 atoms, 30 k-points, bands at 6 k-points): 12 s on 16 vCPUs (Intel Xeon).", "r²SCAN+rVV10 single point with independent-particle optics (10 atoms, 84 k-points, 84 bands, k·p interpolation between the k-points): 81 s on 4 vCPUs (Intel Xeon).", "r²SCAN+rVV10 single point with independent-particle optics (10 atoms, 84 k-points, 1 k-point for the optics, 20 empty bands): 40 s on 4 vCPUs (Intel Xeon).", "Together these used 11 vCPU-minutes."]}}